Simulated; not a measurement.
{"formula": "NbV2W3Mo6", "space_group": "Cmmm", "property": "Bader charges", "method": {"name": "r²SCAN, with Bader's analysis of the density", "program": "our DFT code", "known_error": "In our tests on over 100 crystals, our DFT code's and VASP's mean charges of an element differed by 0.01 e in the median, and by about 0.3 e at most, in perchlorates, where our DFT code's match a calculation with all the electrons."}, "notes": ["A Bader charge is not an oxidation state: in a salt it's usually smaller, and in an alloy it also counts how the atoms share the space.", "Our own script averages the atoms' charges, and gives any maximum of the density on a bond between two like atoms of a non-metal or metalloid to those atoms.", "Electrons between the atoms, as in an electride, count as an atom's unless the density has a maximum there.", "The values leave out spin–orbit coupling."], "structure": {"cell": {"a": 4.462, "b": 9.414, "c": 8.848}, "sites": [["Nb", "2a", 0, 0, 0], ["V", "4i", 0, 0.3314, 0], ["W", "2d", 0, 0, 0.5], ["W", "4j", 0, 0.3334, 0.5], ["Mo", "4l", 0, 0.5, 0.2476], ["Mo", "8n", 0, 0.1682, 0.248]], "relaxed_in": "r²SCAN", "starting_structure": "a calculated one from the Alexandria database"}, "values": {"mean_charges_e": {"Nb": 0.37, "V": 0.54, "W": -0.1, "Mo": -0.19}, "mean_basin_volumes_Å3": {"Nb": 15.5, "V": 11.8, "W": 16.3, "Mo": 16.3}}, "ground_state": {"method": "r²SCAN", "program": "our DFT code", "energy_above_hull_meV_per_atom": 51, "magnetic_order": "none"}, "run_times": {"this_property": ["Our DFT code, r²SCAN single point with Bader charges (12 atoms, 540 k-points): 21 s on 16 vCPUs (AMD EPYC)."]}}